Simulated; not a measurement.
{"formula": "Ag2AsPS4", "space_group": "P1", "property": "dielectric response", "method": {"name": "r²SCAN perturbation theory for the field, and r²SCAN+rVV10 finite displacements for the vibrations, at 0 K", "program": "our DFT code", "known_error": "In our tests against measurements, in r²SCAN, electronic permittivities over 5, in transition metals' compounds, were typically 16% too high (12 crystals), and static ones under 20 in those compounds were 13% off (10, mostly measured at room temperature)."}, "notes": ["The indices and the reflectance, at normal incidence, hold well below the gap and above the vibrations, and the polarisability is by Clausius and Mossotti's relation. A single permittivity is a mean over directions, and the single index and the reflectance follow from the mean electronic permittivity. The principal indices are listed lowest first, and the birefringence is their spread.", "Tensors have x along a and y in the plane of a and b, and a Born tensor is that of the atom at its site's listed position, with a row for each direction of the field. An element's sites are numbered in the structure's order.", "The listed frequencies are harmonic, at Γ and transverse, with each degenerate set given once. Stability away from Γ wasn't calculated.", "The static permittivity is for a cell that keeps its shape, so it leaves out any part from a piezoelectric strain.", "The remaining notes are on the crystal's structure and ground state.", "r²SCAN+rVV10 puts Cu's and Ag's filled d levels too high, so such a compound's gap is typically 0.6 to 1.1 eV too narrow, and can close."], "caution": "The crystal's structure or ground state is in some doubt; see the notes after the results.", "values": {"static_permittivity": 8.85, "electronic_permittivity": 6.85, "ionic_permittivity": 2.0, "refractive_index": 2.62, "principal_refractive_indices": [2.388, 2.688, 2.758], "birefringence": 0.37, "reflectance_below_the_gap": 0.2, "electronic_polarisability_Å3_per_formula_unit": 28.8, "static_permittivity_tensor": [[8.82, -1.94, -0.28], [-1.94, 8.7, 0.2], [-0.28, 0.2, 9.02]], "electronic_permittivity_tensor": [[6.75, -0.9, -0.13], [-0.9, 6.47, 0.1], [-0.13, 0.1, 7.32]], "born_charges_e": [{"site": "Ag1", "mean": 0.83, "tensor": [[0.99, 0.11, -0.31], [0.02, 0.74, 0.21], [-0.32, 0.11, 0.74]]}, {"site": "Ag2", "mean": 0.85, "tensor": [[0.79, -0.01, 0.29], [0.09, 0.99, -0.26], [0.18, -0.27, 0.76]]}, {"site": "As", "mean": 2.09, "tensor": [[2.07, -0.86, 0.24], [-1.25, 2.21, -0.02], [-0.15, 0.75, 1.98]]}, {"site": "P", "mean": 1.63, "tensor": [[1.99, -1.27, -0.31], [-1.01, 1.21, 0.26], [0.6, -0.13, 1.7]]}, {"site": "S1", "mean": -1.11, "tensor": [[-1.34, 0.16, -0.23], [0.6, -0.67, 0.24], [-0.53, 0.2, -1.32]]}, {"site": "S2", "mean": -1.27, "tensor": [[-0.79, 0.62, 0.22], [0.23, -1.39, -0.23], [0.28, -0.41, -1.64]]}, {"site": "S3", "mean": -1.52, "tensor": [[-1.5, 1.13, 0.47], [0.31, -1.84, -0.54], [0.23, -0.38, -1.23]]}, {"site": "S4", "mean": -1.49, "tensor": [[-2.2, 0.12, -0.38], [1.0, -1.26, 0.34], [-0.29, 0.12, -0.99]]}], "infrared_active_frequencies_cm-1": [43, 48, 73, 76, 86, 98, 131, 162, 164, 179, 202, 216, 222, 252, 270, 324, 351, 390, 402, 432, 489], "permittivity_that_each_adds": [0.15, 0.03, 0.02, 0.05, 0.07, 0.18, 0.06, 0.08, 0.08, 0.05, 0.03, 0.19, 0.21, 0.06, 0.11, 0.13, 0.21, 0.11, 0.07, 0.05, 0.08], "other_optical_frequencies_cm-1": [], "highest_polar_longitudinal_frequency_cm-1": 499}, "structure": {"cell": {"a": 5.566, "b": 5.547, "c": 5.979, "alpha": 91.21, "beta": 91.52, "gamma": 98.86}, "sites": [["Ag", "1a", 0, 0, 0], ["Ag", "1a", -0.0193, 1.0063, 0.497], ["As", "1a", 0.3631, 0.6145, 0.8093], ["P", "1a", 0.5843, 0.3532, 0.311], ["S", "1a", 0.2529, 0.4004, 0.1273], ["S", "1a", 0.3931, 0.2526, 0.6141], ["S", "1a", 0.6231, 0.9923, 0.2357], ["S", "1a", 0.975, 0.6401, 0.7444]], "relaxed_in": "r²SCAN+rVV10", "starting_structure": "a calculated one from the Alexandria database"}, "ground_state": {"method": "r²SCAN+rVV10", "program": "our DFT code", "energy_above_hull_meV_per_atom": 108, "magnetic_order": "none"}, "repeats": [{"of": "the dielectric response", "report": ["VASP calculated the response to a field from finite fields, and the vibrations at Γ from displacements in r²SCAN+rVV10, for the crystal as our DFT code relaxed it.", "Electronic permittivity ε∞, with the ions held: principal values of 5.75, 7.27 and 7.65, with a mean of 6.89. Well below the gap and above the vibrations, the mean gives a refractive index of 2.625, and the birefringence is 0.367.", "Born charges in e, as means over directions, with their range over an element's sites: Ag +0.82 to +0.85, As +2.10, P +1.63, S −1.52 to −1.10.", "Static permittivity, with the ions free and the cell held: principal values of 6.87, 9.01 and 10.8, with a mean of 8.91. Of the 2.01 that the ions add to the mean, 0.21 comes from the vibration at 351 cm⁻¹ (kinetic energy 80% S and 14% As), 0.21 from that at 222 cm⁻¹ (76% S and 14% P) and 0.19 from that at 216 cm⁻¹ (80% S). The lowest vibration that adds 0.1 or more is at 42 cm⁻¹ (80% Ag and 19% S), and adds 0.16. The polar vibrations' mean frequency, weighted by what each adds and taken over inverse squares, is 108 cm⁻¹.", "Optical vibrations at Γ, without the longitudinal shift, run from 42 to 486 cm⁻¹, and number 21. The lowest one's kinetic energy is 80% Ag and 19% S, and the highest one's 51% P and 49% S. With the field that a long polar wave brings, the highest frequency in any direction is 496 cm⁻¹.", "VASP's response to a field is on a fixed k-mesh, and unlike our DFT code's has no test of its own error. We set its finite fields up to 2.5 times as strong as those from which VASP warns of tunnelling."]}], "notes_on_the_results": {"notes": ["Of the 2.00 that the ions add to the mean permittivity, 0.21 comes from the vibration at 222 cm⁻¹ (kinetic energy 76% S and 14% P), 0.21 from that at 351 cm⁻¹ (81% S and 14% As) and 0.19 from that at 216 cm⁻¹ (80% S). The lowest vibration that adds 0.1 or more is at 43 cm⁻¹ (79% Ag and 19% S), and adds 0.15. The polar vibrations' mean frequency, weighted by what each adds and taken over inverse squares, is 111 cm⁻¹.", "The lowest optical vibration's kinetic energy is 79% Ag and 19% S, and the highest one's 51% P and 49% S.", "The remaining notes are on the crystal's structure and ground state.", "The crystal's relaxation moved far from the starting structure."]}, "run_times": {"this_property": ["Our DFT code, r²SCAN+rVV10 finite-difference Γ-point phonons with their ground state (8 atoms, 90 k-points): 3.1 min on 16 vCPUs (Intel Xeon).", "Our DFT code, r²SCAN DFPT permittivity and Born charges with their ground state (8 atoms, 90 k-points, further k-points of its own for the field's response): 21 s on 16 vCPUs (AMD EPYC).", "Together these used 55 vCPU-minutes."]}}